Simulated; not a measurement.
{"formula": "TbB2C2", "space_group": "P4/mbm", "property": "relaxed structure and formation energy", "method": {"name": "r²SCAN", "program": "our DFT code", "known_error": "On compounds of trivalent lanthanides with 4f in the core in our tests, it missed measured volumes by 1.5% and five formation enthalpies by 0.1 eV per atom on average. Its competing phases and elements may have used one too. Put on one zero, their energies agreed within 0.13 meV per atom in nine of ten, but about one magnetic run in fifty ended in another state."}, "notes": ["A learned potential took the relaxation's first steps, and DFT finished it. No distortion of lower symmetry was looked for, except any that an order of spins or orbitals brings, so the crystal may be unstable against one.", "The hull is built from a list of measured and predicted phases of these elements, in the same method. Most of those were relaxed by a learned potential and then loosely by DFT, which in a few left the potential's cell as it was.", "The states at the Fermi level are averaged over about 0.1 eV.", "Tb is calculated as trivalent, with its 4f electrons held in the core, so their moment and levels are left out. Its PAW file is pslibrary's, regenerated with an added f projector that was set by agreement with VASP."], "structure": {"cell": {"a": 5.339, "c": 3.598}, "sites": [["Tb", "2a", 0, 0, 0], ["B", "4h", 0.1366, 0.6366, 0.5], ["C", "4h", 0.3381, 0.8381, 0.5]], "relaxed_in": "r²SCAN", "before_relaxation": {"source": "a measured one from the Crystallography Open Database", "space_group": "P4/mbm", "cell": {"a": 5.355, "c": 3.589}, "sites": [["Tb", "2a", 0, 0, 0], ["B", "4h", 0.1378, 0.6378, 0.5], ["C", "4h", 0.3374, 0.8374, 0.5]]}}, "values": {"formation_energy_eV_per_atom": -0.549, "energy_above_hull_meV_per_atom": 0, "band_gap_eV": 0.0, "states_at_fermi_level_per_eV_per_atom": 0.18, "unenhanced_sommerfeld_coefficient_mJ_per_K2_per_mol_of_atoms": 0.42, "density_g_per_cm3": 6.62, "volume_Å3_per_atom": 10.26, "magnetic_order_without_4f_moments": "none", "dimensions_of_bonding": 3, "is_polar": false, "nearest_neighbours_Å": {"B–C": 1.52, "Tb–C": 2.69}, "neighbours": {"Tb": "8 C at 2.69 Å and 8 B at 2.74 Å", "B": "3 C (1 at 1.52 and 2 at 1.60 Å), 1 B at 2.06 Å and 4 Tb at 2.74 Å", "C": "3 B (1 at 1.52 and 2 at 1.60 Å) and 4 Tb at 2.69 Å"}, "shortest_distances_of_other_pairs_Å": {"Tb–Tb": 3.6}, "lowest_mixture_of_other_formulas": [{"formula": "TbB2C", "space_group": "P4_2/mbc", "share_of_atoms": 0.8, "formation_energy_eV_per_atom": -0.613, "structure_is_from": "the Materials Project"}, {"formula": "C", "share_of_atoms": 0.2}], "energy_above_that_mixture_meV_per_atom": -58}, "measured": ["Measured at an unlisted temperature: a = 5.355 Å and c = 3.589 Å (Ohoyama et al., Journal of the Physical Society of Japan 70, 3291, 2001; COD 1526163). The relaxed volume is 0.3% smaller. In the measured cell, the relaxed fractional coordinates put every atom within 0.01 Å of its measured place.", "The measured magnetic order is antiferromagnetic, by neutron diffraction, on a single crystal, at low temperature (Kaneko et al., Journal of the Physical Society of Japan, 2002). The calculation holds the 4f electrons of Tb in the core, and so leaves out their moments.", "The measured Néel temperature is 21.7 K, by neutron diffraction, on a single crystal (Kaneko et al., Journal of the Physical Society of Japan, 2002). The calculation holds the 4f electrons of Tb in the core, and so leaves out their moments.", "A real order can be non-collinear, or repeat over a longer distance than any of the few arrangements that are calculated.", "Measured: volume 10.29 Å³/atom (diffraction)."], "notes_on_the_results": {"notes": ["The formation energy is relative to hcp Tb (with weak ferromagnetic 5d moments in r²SCAN; another order or stacking of that metal may lie slightly lower), α-rhombohedral B and graphite.", "Learned potentials relaxed some other structures of this formula and put them higher, and DFT didn't calculate them. The nearest is in space group P4_2/mmc, and is estimated to lie about 160 meV per atom higher.", "The relaxed crystal is itself among the listed phases, one from the Materials Project, and the Materials Project or the COD lists a sample in its space group.", "Formation energies here have false steps from one lanthanide to the next. The energy above the hull mostly cancels these steps. These calculations overstate the lanthanides' contraction. In our r²SCAN tests against measured cells, insulators' volumes were typically 2% too large with Pr or Nd and 1 to 2% too small with Dy to Tm, against 0.5% too large with Y, La or Lu.", "No moments survive from a start with parallel spins."]}, "run_times": {"relaxation_and_ground_state": ["Our DFT code, r²SCAN single point, 4 runs (10 atoms): from 4 s (300 k-points, light settings) to 10 s (882 k-points) on 4 vCPUs (AMD EPYC), summing to 29 s.", "Our DFT code, r²SCAN relaxation (10 atoms, 350 k-points, 6 steps): 7 s on 4 vCPUs (AMD EPYC).", "Our DFT code, r²SCAN relaxation (10 atoms, 882 k-points, 5 steps): 7 s on 16 vCPUs (Intel Xeon).", "Our DFT code, r²SCAN single point with band energies (10 atoms, 432 k-points, bands at 213 k-points): 4 s on 16 vCPUs (AMD EPYC).", "Together these used 5.3 vCPU-minutes."]}}